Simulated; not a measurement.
{"series": "Ions by the loss of Cl from MCl(AsH3), in the gas", "what_changes": "the central atom, M", "about": "These values are gathered from the members' own records, and the series may have further members that aren't given here. A pair of members is compared in the methods that have both. The methods disagree on it if two put it in opposite orders, each by more than any stated margin, and it's otherwise too close to tell if one is within that margin. Signs are counted likewise. A percentage is null where the mean size is within the margin. Agreement between methods doesn't show that they're right.", "quantities": [{"quantity": "the threshold at 0 K of dissociative attachment, with the electron on what is lost, in eV"}, {"quantity": "the threshold at 0 K of dissociative ionisation, in eV", "methods_and_checks": ["A threshold is the least energy that an electron has to bring for the parts at rest, with no barrier or resonance calculated, and a negative one means that the step gives out energy. Single points in PySCF, in a triple-zeta basis with diffuse functions (quadruple zeta for CCSD(T)), on ωB97X-D3(BJ) structures, with a shared spin–orbit shift and, unless the value is vertical, zero-point energy. A member may never have been made. Each ion has the lowest form that any start reached. Other isomers weren't searched for, and may lie lower. The check that follows covers only the members that are marked as within it. On 16 measured thresholds of dissociative ionisation (of halomethanes, three hydrides and three carbonyls), ωB97M-V is off by a mean of 0.25 eV (2.1%), which passes the limit of 3% that was set beforehand, as do its trends."], "members": [{"member": "e⁻ + BCl(AsH3) → B(AsH3)⁺ + Cl + 2 e⁻", "note": "BCl(AsH3) has its AsH3 only loosely held, 3.1 Å from B at the nearest, with no true bond.", "ωB97M-V": 11.81, "PBE0-D3(BJ)": 11.8, "r²SCAN-D4": 11.92, "B2GP-PLYP-D3(BJ)": 11.72, "CCSD(T)": 11.69}, {"member": "e⁻ + AlCl(AsH3) → Al(AsH3)⁺ + Cl + 2 e⁻", "ωB97M-V": 10.4, "PBE0-D3(BJ)": 10.45, "r²SCAN-D4": 10.57, "B2GP-PLYP-D3(BJ)": 10.36, "CCSD(T)": 10.46}, {"member": "e⁻ + GaCl(AsH3) → Ga(AsH3)⁺ + Cl + 2 e⁻", "ωB97M-V": 10.1, "PBE0-D3(BJ)": 10.08, "r²SCAN-D4": 10.24, "B2GP-PLYP-D3(BJ)": 10.03, "CCSD(T)": 10.08}, {"member": "e⁻ + InCl(AsH3) → In(AsH3)⁺ + Cl + 2 e⁻", "ωB97M-V": 9.76, "PBE0-D3(BJ)": 9.7, "r²SCAN-D4": 9.85, "B2GP-PLYP-D3(BJ)": 9.66, "CCSD(T)": 9.7}], "agreement": {"margin": 0.05, "all methods": {"on_each_member's_sign": {"agree": 4, "disagree": 0}, "on_each_pair's_order": {"agree": 6, "disagree": 0}}, "PBE0-D3(BJ) against ωB97M-V": {"on_each_member's_sign": {"agree": 4, "disagree": 0}, "on_each_pair's_order": {"agree": 6, "disagree": 0}, "mean_difference": -0.01, "mean_absolute_difference_as_percent_of_the_mean_size": 0.3, "mean_absolute_difference_in_changes_between_members_as_percent_of_their_mean_size": 5.3}, "r²SCAN-D4 against ωB97M-V": {"on_each_member's_sign": {"agree": 4, "disagree": 0}, "on_each_pair's_order": {"agree": 6, "disagree": 0}, "mean_difference": 0.127, "mean_absolute_difference_as_percent_of_the_mean_size": 1.2}, "B2GP-PLYP-D3(BJ) against ωB97M-V": {"on_each_member's_sign": {"agree": 4, "disagree": 0}, "on_each_pair's_order": {"agree": 6, "disagree": 0}, "mean_difference": -0.075, "mean_absolute_difference_as_percent_of_the_mean_size": 0.7, "mean_absolute_difference_in_changes_between_members_as_percent_of_their_mean_size": 3.1}, "CCSD(T) against ωB97M-V": {"on_each_member's_sign": {"agree": 4, "disagree": 0}, "on_each_pair's_order": {"agree": 6, "disagree": 0}, "mean_difference": -0.035, "mean_absolute_difference_as_percent_of_the_mean_size": 0.6, "mean_absolute_difference_in_changes_between_members_as_percent_of_their_mean_size": 9.0}}}, {"quantity": "the threshold at 0 K of dissociative attachment, with the electron on what remains, in eV"}]}